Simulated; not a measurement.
{"formula": "La2Ru2GaSn", "space_group": "Cm", "property": "orbital make-up of the electronic states", "method": {"name": "r²SCAN, with Löwdin's projections of the states", "program": "our DFT code", "known_error": "In our tests on 61 crystals, our DFT code and VASP agreed within 0.05 eV on a centre and 1 point on a share nine times in ten, but another choice of orbitals often changes a share by 10 to 60% of itself, and typically moves a centre by 0.1 eV, or by 0.3 for an early metal's d and 0.7 for a metal's p."}, "notes": ["Our DFT code projects the states on free atoms' orbitals, made orthogonal by Löwdin's method, and our own script averages over energy, so counts and shares are approximate.", "A shell's centre is the mean energy of the middle 80% of its filled states, over all its element's atoms, and its marks are the means around their 10% and 90% points. Its count includes its share of the bonds, so a formally empty shell has one too.", "Energies are from the Fermi level, and states are counted down to −12 eV, or −17 for La 5d, Ga 4s, Ga 4p, Sn 5s and Sn 5p. A shell may have gaps between its marks, so its centre is a mean and needn't be a level. Weight in a distant band can pull a mark far out, and the centre too.", "Densities of states are of both spins, and are converged to about 5%, except beside narrow peaks and in dips. Those at the Fermi level are averaged over about 0.1 eV, so beside a steep edge they take in its tail.", "The rest of the states lies in shells that aren't named, such as most elements' outer s, or in no orbital, as between the atoms. Most metals' empty p shells aren't projected on, so their neighbours' counts and shares take in part of that weight.", "The d shell of La is wide enough to take in part of the neighbours' states, so its weight in the filled states and at the Fermi level can be too high.", "The f shell of La is empty in the free atom, so its count is mixed in from other states, and its weight in the filled states and at the Fermi level depends much on the projection.", "These states are calculated without spin–orbit coupling, which would split Sn 5p."], "values": {"filled_shells": {"La 5d": {"electrons_per_atom": 2.2, "centre_eV": -2.21, "lower_mark_eV": -5.5, "upper_mark_eV": -0.5}, "La 4f": {"electrons_per_atom": 0.3, "centre_eV": -1.35, "lower_mark_eV": -2.9, "upper_mark_eV": -0.2}, "Ru 4d": {"electrons_per_atom": 7.4, "centre_eV": -1.93, "lower_mark_eV": -3.4, "upper_mark_eV": -0.6}, "Ga 4s": {"electrons_per_atom": 1.2, "centre_eV": -6.26, "lower_mark_eV": -7.6, "upper_mark_eV": -3.1}, "Ga 4p": {"electrons_per_atom": 2.1, "centre_eV": -2.2, "lower_mark_eV": -6.2, "upper_mark_eV": -0.4}, "Sn 5s": {"electrons_per_atom": 1.3, "centre_eV": -7.59, "lower_mark_eV": -8.2, "upper_mark_eV": -4.1}, "Sn 5p": {"electrons_per_atom": 2.7, "centre_eV": -2.41, "lower_mark_eV": -5.2, "upper_mark_eV": -0.4}}, "states_at_the_fermi_level_per_eV_per_atom": 0.69, "mean_states_per_eV_per_atom_in_ranges_from_the_fermi_level": {"−1.5 to 0 eV": 0.96, "−0.3 to 0 eV": 0.81, "0 to 0.3 eV": 0.46, "0 to 1.5 eV": 0.41}, "shares_at_the_fermi_level_percent": {"Ru 4d": 37, "La 5d": 19, "Sn 5p": 15, "Ga 4p": 12, "La 4f": 5, "Ga 4s": 2, "Sn 5s": 1, "the rest": 9}, "states_at_the_fermi_level_per_eV_per_atom_of_its_element": {"La 5d": 0.39, "La 4f": 0.098, "Ru 4d": 0.76, "Ga 4s": 0.085, "Ga 4p": 0.5, "Sn 5s": 0.036, "Sn 5p": 0.64}}, "structure": {"cell": {"a": 11.628, "b": 4.775, "c": 5.125, "beta": 105.2}, "sites": [["La", "2a", 0, 0, 0], ["La", "2a", 0.254, 0, 0.6576], ["Ru", "2a", 0.3088, 0, 0.1692], ["Ru", "2a", 0.9329, 0, 0.4683], ["Ga", "2a", 0.7217, 0, 0.1601], ["Sn", "2a", 0.5381, 0, 0.4997]], "relaxed_in": "r²SCAN", "starting_structure": "a calculated one from the Open Quantum Materials Database"}, "ground_state": {"method": "r²SCAN", "program": "our DFT code", "energy_above_hull_meV_per_atom": 36, "magnetic_order": "none"}, "notes_on_the_results": {"notes": ["Within 1.5 eV of the Fermi level the density of states, per eV and atom and averaged over about 0.1 eV, is highest (1.37) at the lower end of that range. Within 1.5 eV of the Fermi level it is lowest (0.27) at +1.20 eV."]}, "run_times": {"this_property": ["Our DFT code, r²SCAN single point with density of states (6 atoms, 448 k-points, 2,925-point k-mesh for the density of states): 61 s on 16 vCPUs (AMD EPYC)."]}}